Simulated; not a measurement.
{"material": "amorphous SiO₂/largely crystalline HfO₂ with an oxide layer of 75% Dy and 25% Y", "family": "dipole layers between amorphous silica and largely crystalline hafnia", "design": {"dopant": "Y", "codopant": "Dy", "share": 75}, "added_cations_1e14_per_cm2": {"Dy": 5.44, "Y": 1.81}, "method": "Learned potentials made this structure. NEP89 quenched the two films, and PET-MAD relaxed them, and then, with every mass set to 25 u, melted the middle of the stack at 5000 K, held it at 3200 K for 4.5 ps, cooled it to 1400 K in 9 ps and then to 100 K, and relaxed it. r²SCAN in our DFT code at 500 eV (PAW, Γ point, dipole correction) then relaxed it for up to 12 steps, towards 0.12 eV/Å. Atoms tagged 0 stayed where the potentials put them, and those tagged 2 moved as one body. The undoped stacks' and crystalline oxides' values were calculated beforehand in our DFT code, with the same PAW files. A threshold shift is the vacuum step of a blank, which is the same stack with a layer of HfO₂, less this stack's. The learned potential is poor for open 4f shells, so it melted Y in place of Dy, and only the DFT relaxation tells the two apart. There Dy is trivalent, with its 4f electrons held in the core, so their levels are left out of the gap.", "check_against_measurements": "This method missed its check: for six elements, differences between mean shifts were 0.32 V off, where 0.25 was allowed and predicting no change gives 0.44. That supports a large change's direction, and not its size. The other quantities are unchecked. Measured with Dy alone, in other stacks: about −0.25 V from a 1 nm cap, of which an unknown share reached the interface (Van Elshocht et al., Journal of Vacuum Science and Technology B 27, 209, 2009). Measured with Y alone, in other stacks: −0.14 V for 0.1 nm of its oxide, and −0.22 V for 0.7 nm (Zheng et al., IEEE Transactions on Electron Devices, 2022).", "limits": "There is no silicon channel, gate metal or fixed charge, and the layer was put at the interface by hand. The potentials have no explicit long-range electrostatics. PET-MAD's energies favour large dipoles more than r²SCAN's do, so it probably exaggerates differences between layers. The slab's free faces can set its gap. The melt's height is fixed by an assumed volume for each oxide, which the added thickness mostly repeats.", "note": "This is one small glass. Its step scatters from glass to glass by 0.6 to 1.2 V, depending on the layer, so only the mean of many is a prediction. A state's shares are as our DFT code divides it among the atoms, and another division would give other shares.", "caution": "Some of these results are doubtful; see the notes after them.", "zero_of_the_shifts": "The blank only adds HfO₂ to HfO₂, which should shift nothing, yet its vacuum step lies 0.26 ± 0.05 V from that of the stack with no layer, for an unknown cause. So the zero of these shifts is unsure by about that much, and those from the blank were mostly more negative than the measured ones.", "threshold_shift_of_all_cells_V": {"mean": -0.321, "standard_error": 0.068, "cells": 128, "mean_from_the_stack_with_no_layer": -0.056}, "r2SCAN": {"vacuum_step_hafnia_less_silica_eV": -1.448, "slab_gap_eV": 3.937, "highest_filled_state_shares": {"O": 0.94, "Si": 0.0, "Hf": 0.01, "Dy": 0.01, "Y": 0.04}, "lowest_empty_state_shares": {"O": 0.53, "Si": 0.01, "Hf": 0.16, "Dy": 0.26, "Y": 0.03}, "threshold_shift_V": -0.254, "largest_force_left_eV_per_angstrom": 0.999, "dopants": {"Dy": {"effective_coordination_number": 5.13, "oxygen_bond_angstrom": 2.275, "share_of_its_oxygens_on_Si": 0.43, "share_of_its_oxygens_on_Hf": 0.48}, "Y": {"effective_coordination_number": 3.97, "oxygen_bond_angstrom": 2.186, "share_of_its_oxygens_on_Si": 0.33, "share_of_its_oxygens_on_Hf": 0.56}}, "Si_O_Si_bridges": 44, "oxygens_on_one_Si": 8, "O_O_bonds": 0}, "structure_from_the_learned_potentials": {"cell_angstrom": [10.5, 10.5, 29.0], "elements": "O O O O O Si Si Si Si O Si Si O O O O O O O O Si Si O O Si Si O O O O Si O O Si Si O O Si O O Si Si Si Si O Si O O O O O O Si Si O O O Si O O O O O Si O O O O O Si O O Hf O Hf Hf Hf Hf O O O O O O O O O O O Hf O O O O O O O O O O O O O O Hf Hf Hf O O O O O Hf Hf Hf O O O O O Hf Hf Hf Hf Hf Hf O Hf O Hf Hf O O O O O Hf Hf O O Hf O O O O O O O O Dy Dy Dy Y O O Dy Dy O O Dy O O O Y", "tags": "01101001111001001110010101100011110000111111101110000111000000000011100122111121112121122122212112121221121221212121121212212222112211112122211211111111111111111111", "positions_angstrom": [[1.5, 6.109, 8.701], [7.761, 0.76, 12.195], [10.178, 10.362, 12.187], [9.453, 1.032, 5.374], [0.427, 7.633, 12.602], [4.208, 8.184, 6.379], [9.647, 2.476, 6.169], [9.892, 6.663, 11.928], [8.829, 10.408, 11.304], [5.912, 2.85, 12.357], [7.465, 4.738, 9.693], [3.072, 6.487, 8.567], [7.533, 4.379, 8.07], [10.081, 5.163, 12.596], [8.498, 3.562, 5.755], [2.8, 2.696, 7.693], [2.183, 1.44, 9.954], [0.856, 3.449, 11.015], [5.848, 7.776, 11.414], [9.347, 2.106, 7.732], [7.524, 4.675, 6.484], [9.891, 3.748, 11.714], [7.769, 8.031, 7.812], [5.245, 7.407, 14.073], [6.704, 9.218, 7.842], [0.354, 7.223, 9.079], [8.144, 8.983, 10.812], [3.265, 4.152, 5.609], [8.193, 6.123, 6.099], [9.105, 8.671, 5.572], [2.192, 2.523, 11.189], [3.583, 3.383, 11.078], [9.148, 0.661, 9.887], [5.054, 3.942, 11.523], [9.963, 10.041, 5.885], [0.976, 9.902, 5.366], [5.645, 8.907, 6.657], [2.952, 1.328, 8.558], [5.376, 0.531, 11.313], [2.186, 1.561, 12.48], [7.416, 7.533, 11.045], [4.289, 7.742, 11.03], [6.251, 1.266, 12.502], [4.185, 6.426, 13.418], [10.002, 6.509, 10.294], [2.338, 2.895, 6.136], [4.81, 5.215, 12.509], [3.851, 6.638, 9.977], [7.412, 6.365, 9.898], [3.351, 7.867, 7.732], [0.69, 3.065, 6.004], [9.98, 10.101, 7.507], [4.397, 5.188, 6.247], [4.918, 10.272, 10.006], [5.909, 9.226, 9.258], [9.609, 2.812, 15.841], [5.934, 4.643, 6.044], [2.359, 10.478, 5.981], [3.961, 5.355, 7.815], [3.424, 9.337, 5.559], [2.252, 0.192, 7.613], [2.692, 1.472, 5.386], [4.458, 0.77, 8.821], [8.807, 7.499, 6.706], [10.143, 7.243, 7.569], [4.354, 6.725, 5.632], [0.968, 8.532, 9.77], [8.669, 4.023, 10.602], [6.002, 4.249, 10.235], [9.003, 0.622, 8.289], [7.481, 0.161, 7.859], [3.754, 9.251, 10.594], [3.818, 4.781, 23.205], [4.968, 3.03, 23.63], [8.038, 8.245, 19.48], [5.273, 3.024, 18.289], [0.082, 6.631, 17.97], [0.125, 10.044, 18.364], [10.217, 3.04, 23.634], [4.415, 8.688, 18.898], [6.561, 4.78, 18.095], [1.345, 3.044, 20.008], [2.525, 3.038, 23.581], [6.669, 6.562, 20.031], [5.288, 4.781, 21.816], [4.061, 4.759, 17.941], [3.785, 6.411, 19.793], [5.287, 8.283, 21.814], [10.214, 10.039, 23.629], [5.556, 10.002, 17.84], [7.772, 10.037, 23.58], [7.814, 8.287, 21.622], [5.288, 1.284, 21.811], [6.715, 10.063, 19.792], [2.523, 10.035, 23.577], [9.518, 8.372, 17.892], [1.552, 4.22, 17.704], [2.567, 1.29, 21.622], [2.118, 2.539, 15.114], [2.565, 8.288, 21.617], [9.256, 0.936, 17.67], [4.965, 10.034, 23.627], [4.962, 6.532, 23.629], [6.725, 8.03, 17.946], [5.274, 6.494, 18.419], [1.153, 10.04, 22.104], [2.615, 1.445, 19.534], [7.816, 4.786, 21.624], [10.213, 6.536, 23.63], [1.624, 8.452, 17.794], [7.771, 6.54, 23.58], [5.898, 0.958, 14.048], [6.406, 3.034, 22.104], [8.002, 1.251, 19.472], [1.156, 3.04, 22.106], [4.206, 9.836, 16.321], [8.151, 6.322, 15.379], [7.817, 1.289, 21.623], [9.299, 10.054, 19.848], [7.775, 3.037, 23.581], [2.623, 4.684, 19.45], [3.815, 8.283, 23.202], [9.066, 8.286, 23.208], [8.062, 4.783, 19.418], [6.402, 6.533, 22.105], [9.069, 4.786, 23.208], [2.521, 6.538, 23.573], [3.821, 1.283, 23.205], [1.303, 6.478, 19.691], [10.416, 2.918, 17.716], [6.404, 10.035, 22.104], [0.037, 8.288, 21.818], [6.713, 1.512, 17.834], [6.681, 2.958, 19.974], [3.864, 3.099, 19.777], [4.304, 0.998, 18.567], [9.069, 1.289, 23.209], [2.693, 8.15, 19.54], [0.039, 1.292, 21.818], [2.566, 4.783, 21.62], [1.151, 6.537, 22.101], [2.08, 9.992, 14.446], [4.592, 7.069, 16.651], [0.037, 4.788, 21.816], [8.301, 6.956, 12.274], [9.696, 2.706, 12.906], [1.288, 1.274, 17.975], [9.492, 4.891, 17.671], [1.62, 10.028, 19.931], [1.513, 9.237, 11.771], [7.588, 1.369, 15.879], [2.792, 8.155, 15.742], [6.637, 7.751, 15.634], [9.154, 2.983, 19.329], [0.782, 6.396, 16.099], [0.633, 1.408, 13.967], [3.044, 4.294, 15.997], [9.134, 6.518, 19.586], [4.714, 2.727, 16.31], [3.78, 1.012, 15.009], [6.974, 9.933, 16.224], [3.378, 7.462, 12.347], [3.103, 5.946, 14.504], [9.729, 5.13, 15.12]]}, "structure_after_r2SCAN": {"cell_angstrom": [10.5, 10.5, 29.0], "elements": "O O O O O Si Si Si Si O Si Si O O O O O O O O Si Si O O Si Si O O O O Si O O Si Si O O Si O O Si Si Si Si O Si O O O O O O Si Si O O O Si O O O O O Si O O O O O Si O O Hf O Hf Hf Hf Hf O O O O O O O O O O O Hf O O O O O O O O O O O O O O Hf Hf Hf O O O O O Hf Hf Hf O O O O O Hf Hf Hf Hf Hf Hf O Hf O Hf Hf O O O O O Hf Hf O O Hf O O O O O O O O Dy Dy Dy Y O O Dy Dy O O Dy O O O Y", "tags": "01101001111001001110010101100011110000111111101110000111000000000011100122111121112121122122212112121221121221212121121212212222112211112122211211111111111111111111", "positions_angstrom": [[1.5, 6.109, 8.701], [7.688, 0.532, 12.272], [10.076, 10.162, 12.068], [9.453, 1.032, 5.374], [0.482, 7.454, 12.621], [4.208, 8.184, 6.379], [9.647, 2.476, 6.169], [9.891, 6.557, 11.928], [8.722, 10.286, 11.228], [5.972, 2.709, 12.393], [7.41, 4.629, 9.682], [3.072, 6.487, 8.567], [7.533, 4.379, 8.07], [9.978, 5.015, 12.49], [8.498, 3.562, 5.755], [2.8, 2.696, 7.693], [2.155, 1.36, 9.929], [0.836, 3.213, 11.112], [5.839, 7.718, 11.556], [9.347, 2.106, 7.732], [7.524, 4.675, 6.484], [9.834, 3.622, 11.619], [7.769, 8.031, 7.812], [4.694, 6.803, 14.41], [6.704, 9.218, 7.842], [0.33, 7.205, 9.079], [8.065, 8.886, 10.69], [3.265, 4.152, 5.609], [8.193, 6.123, 6.099], [9.105, 8.671, 5.572], [2.178, 2.281, 11.267], [3.575, 3.142, 11.227], [9.049, 0.661, 9.896], [5.065, 3.745, 11.522], [9.963, 10.041, 5.885], [0.976, 9.902, 5.366], [5.645, 8.907, 6.657], [2.952, 1.328, 8.558], [5.386, 0.524, 11.181], [2.141, 1.167, 12.438], [7.381, 7.446, 11.069], [4.295, 7.661, 11.077], [6.172, 1.1, 12.454], [3.869, 6.008, 13.304], [9.953, 6.479, 10.281], [2.338, 2.895, 6.136], [4.836, 5.087, 12.394], [3.897, 6.617, 9.954], [7.314, 6.24, 9.982], [3.351, 7.867, 7.732], [0.69, 3.065, 6.004], [9.98, 10.101, 7.507], [4.397, 5.188, 6.247], [4.864, 10.191, 9.944], [5.858, 9.148, 9.232], [9.162, 1.837, 15.55], [5.934, 4.643, 6.044], [2.359, 10.478, 5.981], [3.961, 5.355, 7.815], [3.424, 9.337, 5.559], [2.252, 0.192, 7.613], [2.692, 1.472, 5.386], [4.458, 0.77, 8.821], [8.807, 7.499, 6.706], [10.143, 7.243, 7.569], [4.354, 6.725, 5.632], [0.933, 8.515, 9.746], [8.658, 3.896, 10.489], [5.97, 4.038, 10.202], [9.003, 0.622, 8.289], [7.481, 0.161, 7.859], [3.763, 9.175, 10.654], [3.104, 3.854, 22.798], [4.254, 2.103, 23.222], [7.327, 7.315, 19.041], [4.578, 2.14, 17.936], [-0.575, 5.633, 17.588], [-0.557, 9.11, 17.988], [9.504, 2.113, 23.226], [3.752, 7.888, 18.501], [5.862, 3.922, 17.698], [0.615, 2.095, 19.555], [1.812, 2.111, 23.173], [5.955, 5.699, 19.606], [4.575, 3.854, 21.409], [3.392, 3.854, 17.647], [3.135, 5.551, 19.474], [4.574, 7.356, 21.406], [9.501, 9.112, 23.221], [4.931, 9.187, 17.414], [7.059, 9.11, 23.172], [7.101, 7.36, 21.215], [4.575, 0.358, 21.404], [6.058, 9.126, 19.362], [1.809, 9.108, 23.169], [8.809, 7.422, 17.438], [0.779, 3.578, 17.487], [1.853, 0.363, 21.214], [1.588, 2.106, 14.869], [1.852, 7.362, 21.209], [8.628, 0.109, 17.425], [4.251, 9.107, 23.219], [4.249, 5.605, 23.221], [5.992, 7.075, 17.399], [4.523, 5.606, 18.007], [0.44, 9.113, 21.696], [1.959, 0.51, 19.132], [7.102, 3.859, 21.217], [9.5, 5.609, 23.222], [0.908, 7.657, 17.371], [7.058, 5.613, 23.172], [5.612, 0.614, 13.874], [5.693, 2.107, 21.697], [7.336, 0.336, 19.118], [0.443, 2.113, 21.698], [3.681, 9.232, 15.883], [7.651, 5.347, 14.887], [7.104, 0.362, 21.216], [8.608, 9.059, 19.462], [7.061, 2.11, 23.174], [1.976, 3.817, 19.125], [3.102, 7.356, 22.795], [8.352, 7.36, 22.8], [7.343, 3.883, 19.022], [5.689, 5.606, 21.697], [8.355, 3.859, 22.801], [1.808, 5.612, 23.165], [3.107, 0.356, 22.797], [0.622, 5.618, 19.314], [9.837, 2.057, 17.566], [5.69, 9.108, 21.696], [-0.676, 7.362, 21.41], [6.065, 0.639, 17.501], [5.995, 2.068, 19.595], [3.132, 2.179, 19.426], [3.674, 0.124, 18.216], [8.356, 0.362, 22.801], [2.028, 7.265, 19.09], [-0.675, 0.365, 21.41], [1.853, 3.856, 21.212], [0.438, 5.61, 21.694], [1.602, 9.635, 14.155], [3.15, 6.122, 16.576], [-0.676, 3.861, 21.408], [8.318, 6.974, 12.313], [9.454, 2.605, 12.806], [0.661, 0.359, 17.559], [8.766, 3.939, 17.312], [0.925, 9.109, 19.537], [1.505, 9.152, 11.788], [7.093, 0.669, 15.617], [2.271, 7.617, 15.358], [6.646, 7.118, 15.208], [8.468, 2.102, 19.056], [0.214, 5.386, 15.728], [0.141, 0.944, 13.902], [2.233, 4.008, 15.731], [8.441, 5.61, 19.188], [4.154, 1.996, 16.004], [3.307, 0.612, 14.586], [6.599, 9.184, 15.906], [3.348, 7.306, 12.34], [2.596, 5.347, 13.971], [9.222, 4.113, 14.718]]}, "notes_on_the_results": {"known_limit": "Where our DFT code holds a lanthanide's 4f shell in the core, it uses pslibrary's PAW files with an added f projector. That projector was set by agreement with VASP, so a repeat in VASP isn't wholly independent. "}, "run_times": ["melt and quench of 2 cells with the learned potential PET-MAD, 64 runs (164 atoms): 2,912 to 4,964 s each on 4 vCPUs (AMD EPYC, Intel Xeon).", "r²SCAN relaxation in our DFT code, 128 runs (164 atoms): 131 to 1,145 s each on 16 vCPUs (AMD EPYC, Intel Xeon).", "HSE06 single point in our DFT code, 4 runs (164 atoms): 548 to 1,209 s each on 16 vCPUs (AMD EPYC, Intel Xeon)."]}